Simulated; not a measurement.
{"formula": "ZnGa2O4", "space_group": "Imma", "property": "pair of antisites", "of": {"defect": "Ga and Zn on each other's sites", "charge": 0}, "method": {"name": "r²SCAN supercell, relaxed in a fixed cell", "program": "dft", "known_error": "It wasn't checked against measurement; in seven tests a larger cell changed it by up to 0.34 eV, and may change it by more where the two atoms aren't neighbours or leave their sites."}, "notes": ["Two nearby atoms of unlike elements, from among Ga and Zn, were exchanged in a supercell of 84 atoms that repeats every 10.2 Å, and all atoms were relaxed in the fixed cell.", "Only the neutral defect was calculated, though in a crystal with a gap a charged one may cost less.", "An element's sites are numbered in the order in which the structure lists them.", "The remaining notes are on the crystal's structure and ground state.", "The gap of an oxide of Zn, Cd, In or tetravalent Sn in r²SCAN is often half the real one."], "structure": {"cell": {"a": 5.811, "b": 5.934, "c": 8.328}, "sites": [["Zn", "4c", 0.25, 0.25, 0.25], ["Ga", "4a", 0, 0, 0], ["Ga", "4e", 0, 0.25, 0.6347], ["O", "8h", 0, 0.005, 0.2354], ["O", "8i", 0.2352, 0.25, 0.9979]], "relaxed_in": "r²SCAN", "starting_structure": "a guess, made by putting other elements into another crystal's structure, and relaxing or resizing it with learned potentials"}, "values": {"energy_to_exchange_two_nearby_atoms_eV": -0.19}, "ground_state": {"method": "r²SCAN", "program": "dft", "energy_above_hull_meV_per_atom": 57, "magnetic_order": "none"}, "notes_on_the_results": {"notes": ["The cheapest pair is Ga2–Zn (3.44 Å), whose exchange takes −0.19 eV. Since that is below zero, the crystal is lower with some atoms exchanged than in this order.", "The mean distance to the atoms that were nearest to each site goes from 1.88 to 1.98 Å with Zn on Ga2's site (4 O) and from 2.07 to 1.98 Å with Ga on Zn's site (6 O).", "The crystal's gap in r²SCAN is 2.08 eV, and the swap leaves no level deep in it, and no free electrons or holes.", "A learned potential (PET-OMat) gave DFT its first guesses, and found no other low minimum by pushing the atoms around this pair, leaving aside any in which it goes back. Also relaxed: Ga2–Zn (3.52 Å), 0.06 eV higher; Ga1–Zn (2.94 Å), 0.16 eV higher.", "The remaining notes are on the crystal's structure and ground state.", "The crystal lies 57 meV per atom above another structure of this formula, one from the Materials Project in space group Fd-3m."]}, "run_times": {"this_property": ["The learned potential PET-OMat, relaxations of a supercell with an antisite pair (84 atoms, 3 defect positions): 44 s on 16 vCPUs (Intel Xeon).", "r²SCAN relaxation in a fixed cell, 4 runs (84 atoms, 8 k-points): from 34 s (4 steps) to 50 s (5 steps) on 16 vCPUs (AMD EPYC), summing to 2.6 min.", "r²SCAN single point, 8 runs (84 atoms): from 35 s (8 k-points, spin-polarised) to 73 s (3×3×3 k-mesh) on 16 vCPUs (AMD EPYC), summing to 6.7 min.", "r²SCAN single point, 2 runs (14 atoms): 7 s (48 k-points) and 15 s (162 k-points) on 4 vCPUs (AMD EPYC).", "Together these used 2.7 vCPU-hours.", "Its runs, timed or not, include those on the perfect crystal."]}}